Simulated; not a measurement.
{"material": "amorphous SiO₂/largely crystalline HfO₂ with an oxide layer of 50% La and 50% Na, at 10.9×10¹⁴ cations/cm²", "family": "thinner and thicker dipole layers between amorphous silica and largely crystalline hafnia", "design": {"dopant": "Na", "codopant": "La", "share": 50, "cations": 12}, "added_cations_1e14_per_cm2": {"La": 5.44, "Na": 5.44}, "method": "Learned potentials made this structure. NEP89 quenched the two films, and PET-MAD relaxed them, and then, with every mass set to 25 u, melted the middle of the stack at 5000 K, held it at 3200 K for 4.5 ps, cooled it to 1400 K in 9 ps and then to 100 K, and relaxed it. r²SCAN at 500 eV (PAW, Γ point, dipole correction) then relaxed it for up to 12 steps, towards 0.12 eV/Å. Atoms tagged 0 stayed where the potentials put them, and those tagged 2 moved as one body. The undoped stacks' and crystalline oxides' values were calculated beforehand in the DFT code, with the same PAW files. A threshold shift is the vacuum step of a blank, which is the same stack with a layer of HfO₂, less this stack's. The blank's layer has as many cations as this one. What HSE06 adds to the blank is taken from a blank with eight. No cell was tested for whether bonds still join the silica to the hafnia.", "check_against_measurements": "At this dose the method failed its check. With La, Al and Y, mean shifts from the blank were 0.37 V off, where predicting no shift gives 0.29, though the three came out in the measured order. From the stack with no layer, which wasn't the check's zero, they were 0.20 V off. The measured values were interpolated or scaled from other doses, and the other elements and quantities are unchecked at this one. Measured with La alone, in other stacks: −55 mV for each 10¹⁴/cm² (Suarez-Segovia et al., IEEE Electron Device Letters), and −0.35 V from a cap of unknown dose (Sato et al., VLSI Symposium 2008). No measured shift was compared for Na.", "limits": "There is no silicon channel, gate metal or fixed charge, and the layer was put at the interface by hand. The potentials have no explicit long-range electrostatics. PET-MAD's energies favour large dipoles more than r²SCAN's do, so it probably exaggerates differences between layers. The slab's free faces can set its gap. The melt's height is fixed by an assumed volume for each oxide, which the added thickness mostly repeats.", "note": "This is one small glass. Its step scatters from glass to glass by 0.6 to 1.2 V, depending on the layer, so only the mean of many is a prediction. A state's shares are as the DFT code divides it among the atoms, and another division would give other shares.", "zero_of_the_shifts": "The blank only adds HfO₂ to HfO₂, which should shift nothing, yet its vacuum step lies 0.41 ± 0.05 V from that of the stack with no layer, for an unknown cause. So the zero of these shifts is unsure by about that much, and those from the blank were mostly more negative than the measured ones.", "threshold_shift_of_all_cells_V": {"mean": -1.613, "standard_error": 0.081, "cells": 126, "mean_from_the_stack_with_no_layer": -1.198}, "r2SCAN": {"vacuum_step_hafnia_less_silica_eV": 0.654, "slab_gap_eV": 3.61, "highest_filled_state_shares": {"O": 0.95, "Si": 0.0, "Hf": 0.04, "Na": 0.0, "La": 0.0}, "lowest_empty_state_shares": {"O": 0.68, "Si": 0.22, "Hf": 0.0, "Na": 0.09, "La": 0.01}, "threshold_shift_V": -2.008, "largest_force_left_eV_per_angstrom": 0.114, "dopants": {"La": {"effective_coordination_number": 5.63, "oxygen_bond_angstrom": 2.422, "share_of_its_oxygens_on_Si": 0.36, "share_of_its_oxygens_on_Hf": 0.64}, "Na": {"effective_coordination_number": 4.32, "oxygen_bond_angstrom": 2.339, "share_of_its_oxygens_on_Si": 0.75, "share_of_its_oxygens_on_Hf": 0.36}}, "Si_O_Si_bridges": 43, "oxygens_on_one_Si": 11, "O_O_bonds": 0}, "structure_from_the_learned_potentials": {"cell_angstrom": [10.5, 10.5, 30.0], "elements": "O O O O Si Si O Si Si Si Si O O Si O O O O Si O O O Si O O O Si Si O Si Si Si Si O O O O Si O O O Si O Si O O O O Si O O O O O O Si Si O Si O O O O O Si O O O O Si O O Hf O O O O O O O O O O O O O O Hf O Hf O Hf O O Hf O O O O O Hf Hf O Hf O O O O O Hf O Hf Hf Hf O Hf O Hf O Hf O O O O O O Hf Hf Hf O Hf O O O Hf Hf Hf O O O O Hf Hf O O Na La O La O O O La O La O O Na O O Na O Na Na La O Na La", "tags": "111001101011111101001001001001000101011101111011100000110100111010100101112111121122211222112212121121212222222112221212121211122212112121121112111111111111111111111111", "positions_angstrom": [[1.579, 3.253, 10.571], [1.828, 8.403, 11.613], [4.043, 8.165, 13.076], [1.158, 9.436, 7.322], [10.282, 9.322, 8.128], [7.43, 6.943, 12.106], [4.446, 0.445, 14.611], [3.871, 9.848, 6.636], [0.886, 2.695, 11.966], [7.702, 5.45, 6.588], [4.384, 10.472, 9.47], [3.884, 7.295, 10.552], [0.878, 5.83, 10.809], [0.762, 8.404, 12.848], [6.064, 0.144, 12.311], [10.404, 4.051, 12.402], [6.388, 6.367, 6.389], [0.034, 1.365, 11.384], [8.786, 3.986, 8.981], [4.925, 8.612, 6.466], [10.306, 4.502, 8.933], [4.45, 1.598, 8.958], [5.206, 7.167, 7.149], [8.289, 0.241, 10.88], [5.641, 7.363, 8.714], [8.546, 9.056, 5.548], [6.876, 9.942, 11.105], [4.771, 2.083, 7.445], [7.656, 3.997, 5.853], [1.125, 4.571, 9.791], [1.164, 9.407, 5.71], [3.706, 4.853, 8.045], [9.131, 0.048, 5.951], [4.756, 5.01, 9.329], [3.899, 6.18, 7.109], [8.143, 3.537, 10.341], [9.299, 10.493, 7.581], [10.313, 5.678, 12.064], [5.035, 7.082, 15.768], [7.29, 8.411, 11.376], [9.624, 7.906, 7.668], [9.88, 10.418, 11.037], [3.674, 9.935, 10.82], [6.759, 2.845, 15.373], [5.967, 10.131, 9.735], [0.422, 7.996, 5.302], [1.989, 2.339, 13.016], [6.198, 6.146, 11.236], [5.191, 6.481, 10.009], [3.931, 3.467, 7.213], [6.352, 2.299, 7.312], [4.395, 0.877, 6.401], [0.125, 0.099, 5.245], [2.744, 9.601, 5.452], [1.252, 9.116, 14.174], [9.604, 1.817, 15.669], [9.46, 7.758, 6.032], [10.012, 9.304, 12.229], [7.792, 2.586, 6.659], [8.871, 6.288, 5.812], [8.815, 6.164, 11.67], [6.05, 4.187, 14.882], [0.342, 6.817, 13.126], [8.246, 1.367, 5.669], [5.912, 0.256, 13.976], [8.867, 2.793, 7.87], [10.006, 1.532, 14.141], [2.251, 5.004, 8.743], [7.91, 5.144, 8.193], [3.465, 8.493, 11.662], [3.472, 9.816, 8.224], [10.48, 9.606, 9.709], [1.884, 9.644, 18.988], [5.611, 4.408, 19.046], [1.436, 9.505, 24.752], [2.595, 5.886, 16.546], [3.028, 6.024, 21.0], [5.814, 0.718, 19.273], [8.951, 7.801, 16.099], [6.678, 6.007, 24.755], [0.312, 4.276, 18.368], [3.66, 2.516, 21.133], [1.75, 7.754, 22.936], [9.494, 9.51, 24.703], [9.49, 6.014, 24.71], [7.023, 9.243, 17.354], [3.116, 0.838, 19.046], [5.531, 0.757, 24.324], [4.281, 4.264, 22.742], [8.123, 6.01, 23.233], [8.248, 6.065, 21.09], [6.966, 9.484, 19.564], [4.28, 0.757, 22.737], [7.006, 4.259, 22.94], [6.875, 7.84, 15.867], [7.005, 0.758, 22.939], [5.528, 6.006, 20.947], [4.236, 6.017, 24.7], [2.97, 4.066, 18.949], [0.209, 6.066, 20.481], [5.534, 4.258, 24.327], [4.32, 0.631, 20.666], [7.004, 7.759, 22.942], [4.22, 4.398, 20.567], [1.754, 0.757, 22.935], [9.533, 0.758, 22.749], [9.492, 2.508, 24.704], [6.679, 9.509, 24.755], [1.751, 4.261, 22.93], [2.868, 9.506, 23.219], [4.237, 9.51, 24.692], [9.824, 0.835, 20.462], [4.413, 7.76, 20.632], [0.288, 0.756, 24.33], [9.532, 4.261, 22.75], [5.53, 7.758, 24.328], [3.009, 9.56, 21.026], [0.289, 4.257, 24.331], [5.881, 7.754, 19.199], [0.286, 7.756, 24.334], [8.504, 7.863, 19.067], [1.435, 6.003, 24.754], [0.377, 9.457, 20.525], [1.435, 2.51, 24.746], [8.409, 3.02, 15.751], [3.188, 8.012, 18.989], [9.716, 4.197, 20.455], [2.871, 6.008, 23.222], [8.121, 9.509, 23.231], [4.238, 2.509, 24.691], [1.532, 2.569, 18.284], [6.679, 2.508, 24.751], [0.497, 2.59, 20.324], [8.312, 9.453, 21.162], [8.123, 2.508, 23.23], [9.692, 7.788, 20.695], [2.87, 2.51, 23.217], [8.375, 4.526, 18.963], [8.508, 2.478, 21.008], [9.533, 7.755, 22.749], [8.571, 0.222, 18.988], [6.935, 6.002, 19.449], [9.247, 9.256, 17.516], [4.28, 7.757, 22.739], [6.062, 2.43, 16.763], [9.034, 9.787, 14.303], [9.141, 5.25, 16.896], [3.02, 2.372, 16.767], [1.796, 6.131, 18.76], [2.642, 9.842, 16.852], [0.575, 0.734, 18.645], [6.718, 9.538, 14.64], [1.984, 1.117, 14.936], [0.4, 2.429, 16.439], [4.574, 4.614, 16.874], [9.249, 0.357, 16.283], [7.237, 6.959, 13.674], [8.455, 2.513, 12.443], [5.548, 9.45, 21.038], [6.787, 1.669, 14.213], [7.168, 2.505, 18.93], [7.101, 6.093, 17.219], [5.201, 6.038, 13.716], [6.004, 3.171, 10.144], [2.921, 7.93, 15.582], [0.512, 8.345, 18.057], [1.782, 7.567, 9.446], [4.654, 0.592, 17.17]]}, "structure_after_r2SCAN": {"cell_angstrom": [10.5, 10.5, 30.0], "elements": "O O O O Si Si O Si Si Si Si O O Si O O O O Si O O O Si O O O Si Si O Si Si Si Si O O O O Si O O O Si O Si O O O O Si O O O O O O Si Si O Si O O O O O Si O O O O Si O O Hf O O O O O O O O O O O O O O Hf O Hf O Hf O O Hf O O O O O Hf Hf O Hf O O O O O Hf O Hf Hf Hf O Hf O Hf O Hf O O O O O O Hf Hf Hf O Hf O O O Hf Hf Hf O O O O Hf Hf O O Na La O La O O O La O La O O Na O O Na O Na Na La O Na La", "tags": "111001101011111101001001001001000101011101111011100000110100111010100101112111121122211222112212121121212222222112221212121211122212112121121112111111111111111111111111", "positions_angstrom": [[1.442, 3.309, 10.655], [1.872, 8.458, 11.547], [4.109, 8.225, 13.008], [1.158, 9.436, 7.322], [10.282, 9.322, 8.128], [7.515, 7.045, 11.942], [4.631, 0.787, 14.191], [3.871, 9.848, 6.636], [0.817, 2.714, 12.157], [7.702, 5.45, 6.588], [4.425, 10.481, 9.415], [3.891, 7.27, 10.54], [0.927, 5.932, 10.753], [0.807, 8.513, 12.788], [6.167, 0.326, 11.938], [10.403, 4.244, 12.443], [6.388, 6.367, 6.389], [0.146, 1.361, 11.252], [8.786, 3.986, 8.981], [4.925, 8.612, 6.466], [10.283, 4.555, 8.952], [4.45, 1.598, 8.958], [5.206, 7.167, 7.149], [8.399, 0.244, 10.6], [5.641, 7.363, 8.714], [8.546, 9.056, 5.548], [6.971, 9.998, 10.806], [4.771, 2.083, 7.445], [7.656, 3.997, 5.853], [1.112, 4.595, 9.818], [1.164, 9.407, 5.71], [3.706, 4.853, 8.045], [9.131, 0.048, 5.951], [4.764, 5.006, 9.324], [3.899, 6.18, 7.109], [8.065, 3.557, 10.301], [9.299, 10.493, 7.581], [10.361, 5.812, 12.0], [5.265, 7.18, 15.578], [7.312, 8.469, 11.158], [9.624, 7.906, 7.668], [9.968, 10.458, 10.93], [3.787, 9.938, 10.787], [6.986, 3.05, 14.884], [6.018, 10.107, 9.472], [0.422, 7.996, 5.302], [2.231, 2.527, 12.87], [6.25, 6.18, 11.188], [5.199, 6.473, 9.992], [3.931, 3.467, 7.213], [6.352, 2.299, 7.312], [4.395, 0.877, 6.401], [0.125, 0.099, 5.245], [2.744, 9.601, 5.452], [1.39, 9.28, 14.039], [9.908, 2.204, 15.132], [9.46, 7.758, 6.032], [10.039, 9.37, 12.154], [7.792, 2.586, 6.659], [8.871, 6.288, 5.812], [8.893, 6.301, 11.487], [6.172, 4.286, 14.313], [0.356, 6.947, 13.081], [8.246, 1.367, 5.669], [6.066, 0.449, 13.584], [8.867, 2.793, 7.87], [10.337, 2.02, 13.558], [2.251, 5.004, 8.743], [7.91, 5.144, 8.193], [3.501, 8.512, 11.599], [3.472, 9.816, 8.224], [10.583, 9.562, 9.676], [2.259, 9.9, 18.519], [5.905, 4.606, 18.553], [1.748, 9.752, 24.256], [2.727, 5.966, 16.146], [3.354, 6.268, 20.507], [6.153, 1.003, 18.846], [9.18, 8.282, 15.626], [6.991, 6.254, 24.259], [0.625, 4.5, 18.027], [3.956, 2.756, 20.653], [2.063, 8.002, 22.44], [9.806, 9.757, 24.207], [9.802, 6.261, 24.214], [7.145, 9.597, 16.917], [3.426, 1.113, 18.593], [5.843, 1.004, 23.828], [4.593, 4.512, 22.246], [8.435, 6.258, 22.737], [8.533, 6.361, 20.566], [7.298, 9.738, 19.057], [4.593, 1.005, 22.242], [7.318, 4.506, 22.444], [7.096, 8.015, 15.592], [7.318, 1.006, 22.443], [5.845, 6.213, 20.467], [4.549, 6.264, 24.205], [3.259, 4.283, 18.506], [0.489, 6.304, 20.042], [5.847, 4.506, 23.831], [4.64, 0.881, 20.194], [7.317, 8.006, 22.446], [4.533, 4.622, 20.096], [2.066, 1.004, 22.439], [9.845, 1.006, 22.253], [9.805, 2.756, 24.208], [6.992, 9.756, 24.259], [2.063, 4.508, 22.434], [3.181, 9.754, 22.723], [4.55, 9.757, 24.196], [10.102, 1.036, 19.993], [4.772, 7.987, 20.138], [0.6, 1.004, 23.834], [9.844, 4.508, 22.254], [5.842, 8.005, 23.832], [3.332, 9.794, 20.52], [0.601, 4.505, 23.835], [6.28, 7.95, 18.738], [0.598, 8.003, 23.838], [8.921, 8.258, 18.509], [1.747, 6.251, 24.258], [0.686, 9.666, 19.964], [1.748, 2.758, 24.251], [8.64, 3.312, 15.156], [3.558, 8.244, 18.471], [10.051, 4.392, 19.984], [3.183, 6.256, 22.726], [8.433, 9.756, 22.736], [4.55, 2.757, 24.196], [1.834, 2.791, 17.85], [6.992, 2.756, 24.255], [0.812, 2.732, 19.839], [8.652, 9.742, 20.657], [8.435, 2.756, 22.734], [9.966, 8.025, 20.216], [3.182, 2.757, 22.721], [8.698, 4.706, 18.504], [8.827, 2.708, 20.518], [9.845, 8.003, 22.253], [8.887, 0.524, 18.46], [7.232, 6.159, 18.957], [9.714, 9.592, 17.041], [4.592, 8.004, 22.244], [6.383, 2.662, 16.317], [8.964, 9.965, 14.004], [9.572, 5.372, 16.448], [3.286, 2.601, 16.343], [2.101, 6.376, 18.397], [3.077, 10.109, 16.454], [0.889, 0.911, 18.012], [6.741, 9.686, 14.276], [2.299, 1.214, 14.679], [0.602, 2.887, 15.969], [4.706, 4.68, 16.424], [9.626, 0.714, 15.668], [7.374, 7.117, 13.511], [8.498, 2.667, 12.207], [5.871, 9.679, 20.525], [7.065, 1.782, 13.815], [7.514, 2.727, 18.446], [7.57, 6.323, 16.778], [5.295, 6.204, 13.489], [5.893, 3.282, 10.538], [3.136, 8.061, 15.387], [0.96, 8.606, 17.418], [1.812, 7.561, 9.404], [5.111, 0.735, 16.742]]}, "run_times": ["melt and quench of 2 cells with the learned potential PET-MAD, 64 runs (168 atoms): 3,001 to 10,819 s each on 4 vCPUs (AMD EPYC, Intel Xeon).", "r²SCAN relaxation, 126 runs (168 atoms): 140 to 1,086 s each on 16 vCPUs (AMD EPYC, Intel Xeon).", "HSE06 single point, 4 runs (168 atoms): 629 to 934 s each on 16 vCPUs (AMD EPYC, Intel Xeon)."]}